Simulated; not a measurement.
{"fragment": "OH", "formula": "HO", "covered_by": "Br*, 6 in the cell, or 5.3 a nm²", "face": "Mo(110)", "about": "Part of a network of reactions for the thermal atomic layer deposition of Mo on itself. The slab was cut from the crystal at rev-vdW-DF2's lattice (a = 3.149 Å), and is 6.7 Å thick, with its lowest 50% of atoms held. In rev-vdW-DF2's tests of this slab with Cl, CO and an adatom, a finer k-mesh than the energies' moved an energy of adsorption by up to 0.03 eV (1.5%), a wider cell (where the site was the same) by 0.02 eV (0.8%), and more held layers by 0.02 eV (0.9%), where the percentages are of those energies' mean size. ", "method": "Plane-wave PAW DFT in our DFT code. rev-vdW-DF2 made the structures and vibrations, from starts that learned potentials proposed, and r²SCAN+rVV10, optB88-vdW and RPBE are single points on those structures. optB88-vdW is close kin to rev-vdW-DF2, so their agreement shows little. RPBE has no dispersion, so it binds large fragments too weakly, to the slab and to each other. A star marks what is adsorbed. Energies are electronic, with no zero-point energy unless they say so. PET-MAD ran with D3 dispersion. The slab is Mo64, with its lowest 32 atoms held, in a cell of 1.12 nm² by 22.5 Å, with a dipole correction. Its k-mesh is 2×2 shifted for structures and 3×3 for energies, which are extrapolated from a Gaussian smearing of 0.2 eV. Each energy had a search for lower electronic states. rev-vdW-DF2's also tested for a magnet, and the other methods have spin only where it found one. In a bond or a structure the slab's atoms are marked (s) and the layer's (l), and z is from the slab's highest atom under the layer alone. Atoms count as bonded within 1.22 times the sum of their covalent radii plus 0.1 Å, and hollows of different stacking aren't told apart. Wavenumbers are with the slab held still, so by the reduced mass the stretch of a bond to one of its atoms is too low, by up to about half where that atom is much the lighter. The layer is held still too, so the stretch of a heavy atom's bond to one of its light atoms can be several times too low. The layer's copies are spectators, and whatever the equation names is added to them. Every structure has that same count, which stay whole on the slab but are arranged anew, and its energy is taken against the layer alone, as its own search arranged it, which needn't be the lowest way. What is added can squeeze the spectators into the rest of a small cell, which can cost more than on a wide face at this coverage. Only a metal atom that is added, bare or in a complex, may bond to spectators, and not if one of its ligands is their like. Any other bond to one counts as another species, and so as another step. Whether such a layer would form, or last at a process's temperature, isn't tested here.", "the_layer_alone_in_rev-vdW-DF2": {"copies_by_their_bonds": {"Br to 3 Mo": 6}}, "known_errors": ["Against 9 binding energies of H, O and small molecules on Ru, Rh and Ir, derived from measurements, the mean absolute error was 0.33 eV (29% of the mean size) in rev-vdW-DF2, 0.49 (43%) in r²SCAN+rVV10, 0.33 (29%) in optB88-vdW and 0.29 (25%) in RPBE. In rev-vdW-DF2, all of them were too strong. RPBE's error is mostly that of NH₃ and two alkanes, which it binds too weakly or not at all. In rev-vdW-DF2, 7 differences between them of over 0.2 eV (0.61 on average) were 25% off, and 100% had the right sign. So rev-vdW-DF2 missed our pass mark (0.2 eV and 25%, with differences under 50% off and 85% right in sign). Trends between faces are barely tested. No measured case had a halogen, a precursor or a large ligand, or was on Mo or a compound.", "That check is of clean faces. Among spectators only two values were checked, water's binding among O on Ru and CO's barrier to burning among O on Rh (with 0.44 of a layer, against the measured 0.5), and the mean absolute error was 0.18 eV (20% of the mean size) in rev-vdW-DF2, 0.33 (37%) in r²SCAN+rVV10, 0.18 (21%) in optB88-vdW and 0.27 (30%) in RPBE. These are too few for a pass.", "A lower arrangement may exist. A fragment that is no step's reactant has seldom had such a start.", "Of 161 random states and tops on covered faces, a search twice as long from another seed found one lower by over 0.1 eV for 29 (18%), by 1.12 eV at most, and only a higher one for 25. It found one for 1 of the 2 that had none.", "In 14 random cases with no spin in the narrower cells, VASP's r²SCAN+rVV10 gave the saddles' heights over their two ends within 0.008 eV of this program's on average (1.0% of their mean size), and 0.04 eV at worst."], "search": "The learned potential PET-MAD relaxed 72 starts, and then 48 changes to the lowest. Another learned potential relaxed the lowest again. DFT relaxed 5 of the proposed structures.", "reaction": "H2O(g) → OH* + 0.5 H2(g)", "its_energy_eV": {"covered": {"rev-vdW-DF2": -1.04, "r²SCAN+rVV10": -1.17, "optB88-vdW": -1.1, "RPBE": -0.45, "range": "0.72 eV, 77% of their mean size (0.13 eV without RPBE)", "signs": "agree"}, "clean": {"rev-vdW-DF2": -1.41, "r²SCAN+rVV10": -1.56, "optB88-vdW": -1.47, "RPBE": -0.88}}, "rise_from_the_clean_face_eV": {"rev-vdW-DF2": 0.37, "r²SCAN+rVV10": 0.39, "optB88-vdW": 0.36, "RPBE": 0.43, "range": "0.07 eV, 18% of their mean size (0.03 eV without RPBE)", "signs": "agree"}, "in_rev-vdW-DF2": {"bonded": "O to 3 Mo", "bonded_on_the_clean_face": "O to 3 Mo", "bonds_to_the_slab_Å": {"O1–Mo(s)": [2.12, 2.2, 2.21]}, "own_bonds_Å": {"O1–H2": 0.97}, "bader_charge_e": -0.62, "bader_charges_e": {"O1": -1.2, "H2": 0.58}, "work_function_eV": {"the_layer_alone": 4.43, "with_it": 4.17}, "wavenumbers_cm-1": "277 287 449 577 616 3607", "to_the_nearest_spectators_Å": ["O1–Br(l) 3.13", "O1–Br(l) 3.55", "O1–Br(l) 4.29"], "structure_Å": "O1 0.00 0.00 1.36; H2 -0.02 0.04 2.34; Mo(s) -1.25 0.85 -0.12; Mo(s) -0.30 -1.77 0.07; Mo(s) 1.55 0.81 0.02; Br(l) 1.12 -2.83 2.07; Br(l) 3.13 1.48 2.13; Br(l) -0.40 4.21 2.09"}, "run_times": ["a search for a fragment's layers with the learned potential PET-MAD (78 atoms): 1,186 s on 16 vCPUs (AMD EPYC).", "anneals by molecular dynamics, and relaxations with a learned potential, and not DFT (70 atoms): 137 s on one shared H100.", "relaxations with a learned potential, and not DFT, 2 runs (70 to 72 atoms): 1 to 2 s each on one shared H100.", "rev-vdW-DF2 relaxation of a slab in our DFT code, 9 runs (70 to 72 atoms): 35 to 227 s each on 16 vCPUs (AMD EPYC, Intel Xeon).", "rev-vdW-DF2 single point on a slab in our DFT code, with a search for lower electronic states, 3 runs (70 to 72 atoms): 38 to 264 s each on 16 vCPUs (AMD EPYC).", "a search for a fragment's poses with the learned potential PET-MAD (66 atoms): 62 s on 16 vCPUs (AMD EPYC).", "a search for a fragment's poses among spectators with the learned potential PET-MAD (72 atoms): 271 s on 16 vCPUs (AMD EPYC).", "r²SCAN+rVV10 single point on a slab in our DFT code, with a search for lower electronic states, 2 runs (70 to 72 atoms): 92 to 200 s each on 16 vCPUs (AMD EPYC).", "optB88-vdW single point on a slab in our DFT code, with a search for lower electronic states, 2 runs (70 to 72 atoms): 28 to 80 s each on 16 vCPUs (AMD EPYC, Intel Xeon).", "RPBE single point on a slab in our DFT code, with a search for lower electronic states, 2 runs (70 to 72 atoms): 28 to 34 s each on 16 vCPUs (AMD EPYC).", "rev-vdW-DF2 force constants of an adsorbate by finite differences in our DFT code (72 atoms): 731 s on 16 vCPUs (Intel Xeon)."]}